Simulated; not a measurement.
{"formula": "C16H32CuN14O6", "space_group": "P-1", "property": "relaxed structure and formation energy", "method": {"name": "r²SCAN+rVV10", "program": "dft", "known_error": "On molecular and organic crystals with hydrogen in our tests, none with a Hubbard U, it put 14 formation energies 0.1 eV per atom below their measured enthalpies, and made volumes 5% too small, on average. Its competing phases and elements may have used any of our builds. Put on one zero, their energies agreed within 0.13 meV per atom in nine of ten, but about one magnetic run in fifty ended in another state."}, "notes": ["The hull is built from a list of measured and predicted phases of these elements, in the same method. Most of those were relaxed by a learned potential and then loosely by DFT, which in a few left the potential's cell as it was.", "In our tests the cohesive energies of 22 transition metals missed by 0.4 eV per atom on average, and a compound carries its elements' errors in proportion.", "The formation energy leaves out zero-point energy, which matters with so much hydrogen, and in our tests those of compounds rich in N–H bonds lay 0.06 to 0.19 eV per atom below their measured enthalpies.", "The cohesive energy is relative to free atoms, and not to free molecules.", "An organic compound can lie far above the hull and still keep, since its bonds change only over high barriers.", "The groups are judged by their atoms' distances, and leave out bonds to metals.", "A label such as C1 counts that element's sites, in the structure's order.", "The formation energy is relative to fcc Cu, graphite, O₂ molecules, N₂ molecules and H₂ molecules.", "Our list of phases has no other structure of this formula, so none was compared.", "Without a U, the gap in r²SCAN+rVV10 of a compound with moments on an open d shell can be several times too narrow.", "r²SCAN+rVV10 can choose the wrong magnetic order, or give one to a crystal that really has none."], "caution": "Some of these results are doubtful; see the notes after them.", "structure": {"cell": {"a": 7.432, "b": 8.127, "c": 10.777, "alpha": 109.11, "beta": 97.02, "gamma": 97.59}, "sites": [["Cu", "1a", 0, 0, 0], ["C", "2i", 0.1221, 0.664, 0.3702], ["C", "2i", 0.1247, 0.8544, 0.6026], ["C", "2i", 0.1686, 0.7015, 0.9775], ["C", "2i", 0.1835, 0.0302, 0.6958], ["C", "2i", 0.265, 0.9719, 0.4419], ["C", "2i", 0.2756, 0.1647, 0.6617], ["C", "2i", 0.3252, 0.859, 0.021], ["C", "2i", 0.3933, 0.2846, 0.4973], ["O", "2i", 0.0436, 0.7266, 0.6236], ["O", "2i", 0.304, 0.9396, 0.33], ["O", "2i", 0.3883, 0.3976, 0.1402], ["N", "2i", 0.0141, 0.7446, 0.9015], ["N", "2i", 0.1719, 0.8374, 0.4769], ["N", "2i", 0.1709, 0.1001, 0.8266], ["N", "2i", 0.2543, 0.0175, 0.094], ["N", "2i", 0.2519, 0.267, 0.8674], ["N", "2i", 0.3113, 0.1394, 0.5359], ["N", "2i", 0.3185, 0.3121, 0.7687], ["H", "2i", 0.033, 0.674, 0.2858], ["H", "2i", 0.039, 0.7369, 0.8085], ["H", "2i", 0.0508, 0.5718, 0.4093], ["H", "2i", 0.1072, 0.3394, 0.1123], ["H", "2i", 0.1232, 0.6819, 0.0652], ["H", "2i", 0.2125, 0.5811, 0.919], ["H", "2i", 0.2453, 0.6194, 0.3359], ["H", "2i", 0.251, 0.0184, 0.1888], ["H", "2i", 0.2903, 0.3131, 0.4297], ["H", "2i", 0.3366, 0.133, 0.1025], ["H", "2i", 0.3533, 0.3732, 0.044], ["H", "2i", 0.3693, 0.8774, 0.9326], ["H", "2i", 0.4428, 0.8379, 0.0817], ["H", "2i", 0.4401, 0.4002, 0.5875], ["H", "2i", 0.494, 0.4964, 0.1725], ["H", "2i", 0.5089, 0.2486, 0.4476]], "relaxed_in": "r²SCAN+rVV10", "before_relaxation": {"source": "a measured one from the Crystallography Open Database", "space_group": "P-1", "cell": {"a": 7.55, "b": 8.188, "c": 10.925, "alpha": 108.82, "beta": 96.3, "gamma": 97.63}, "sites": [["Cu", "1a", 0, 0, 0], ["C", "2i", 0.1187, 0.665, 0.381], ["C", "2i", 0.1256, 0.8549, 0.6097], ["C", "2i", 0.1652, 0.7026, 0.9834], ["C", "2i", 0.1854, 0.0291, 0.7012], ["C", "2i", 0.2593, 0.9717, 0.4476], ["C", "2i", 0.2749, 0.1615, 0.6665], ["C", "2i", 0.3192, 0.8581, 0.0286], ["C", "2i", 0.3895, 0.2818, 0.5026], ["O", "2i", 0.0455, 0.7289, 0.631], ["O", "2i", 0.2919, 0.9403, 0.3358], ["O", "2i", 0.39, 0.3967, 0.1413], ["N", "2i", 0.0164, 0.7468, 0.9068], ["N", "2i", 0.1702, 0.8386, 0.485], ["N", "2i", 0.1733, 0.0978, 0.8309], ["N", "2i", 0.2457, 0.0151, 0.098], ["N", "2i", 0.2531, 0.2641, 0.8697], ["N", "2i", 0.3082, 0.1362, 0.5404], ["N", "2i", 0.3181, 0.3081, 0.7704], ["H", "2i", 0.0209, 0.6684, 0.3155], ["H", "2i", 0.0401, 0.7318, 0.8234], ["H", "2i", 0.077, 0.5771, 0.4196], ["H", "2i", 0.0911, 0.3251, 0.0992], ["H", "2i", 0.1234, 0.679, 0.0599], ["H", "2i", 0.2055, 0.5966, 0.9285], ["H", "2i", 0.2236, 0.6341, 0.339], ["H", "2i", 0.2371, 0.0197, 0.1823], ["H", "2i", 0.2969, 0.3127, 0.448], ["H", "2i", 0.3213, 0.1149, 0.1016], ["H", "2i", 0.363, 0.378, 0.0612], ["H", "2i", 0.3701, 0.8734, 0.9525], ["H", "2i", 0.4168, 0.8393, 0.0883], ["H", "2i", 0.439, 0.3835, 0.5816], ["H", "2i", 0.48, 0.478, 0.167], ["H", "2i", 0.4871, 0.2469, 0.4531]]}}, "values": {"formation_energy_eV_per_atom": -0.293, "energy_above_hull_meV_per_atom": 162, "cohesive_energy_eV_per_atom": 4.44, "band_gap_eV": 1.85, "gap_is_direct": false, "least_direct_gap_eV": 2.41, "density_g_per_cm3": 1.6, "volume_Å3_per_atom": 8.7, "magnetic_order": "ferromagnetic", "kind_of_order_is_decided_in_this_method": false, "net_moment_μB_per_formula_unit": 1.0, "covalent_groups_of_non_metals_per_formula_unit": {"C6H6N5O2": 2, "C2H8N2": 2, "H2O": 2}, "dimensions_of_bonding": 0, "is_polar": false, "nearest_neighbours_Å": {"O–H": 0.98, "N–H": 1.02, "C–H": 1.08, "C–O": 1.23, "N–N": 1.31, "C–N": 1.33, "Cu–N": 2.0}, "neighbours": {"Cu": "6 N (2 at 2.00, 2 at 2.02 and 2 at 2.66 Å)", "C1 and C8": "3 H at 1.08 to 1.09 Å and 1 N at 1.46 Å", "C2": "1 O at 1.23 Å, 1 N at 1.41 Å and 1 C at 1.42 Å", "C3 and C7": "2 H at 1.09 Å (109° apart), 1 N at 1.47 Å and 1 C at 1.51 Å (N–C–C 107 to 108°)", "C4": "1 N at 1.36 Å and 2 C at 1.39 and 1.42 Å", "C5": "1 O at 1.23 Å and 2 N at 1.37 and 1.40 Å", "C6": "2 N at 1.33 and 1.37 Å and 1 C at 1.39 Å", "O1 and O2": "1 C at 1.23 Å", "O3": "2 H at 0.98 Å (106° apart)", "N1 and N4": "2 H at 1.02 Å (107° apart), 1 C at 1.47 Å and 1 Cu at 2.00 to 2.02 Å (C–N–Cu 107 to 108°)", "N2 and N6": "3 C at 1.37 to 1.46 Å", "N3": "1 N at 1.31 Å, 1 C at 1.36 Å (N–N–C 106°) and 1 Cu at 2.66 Å", "N5": "2 N at 1.31 and 1.36 Å (112° apart)", "N7": "1 C at 1.33 Å and 1 N at 1.36 Å (C–N–N 105°)", "H1, H3, H5, H6, H7, H9, H12, H13, H14 and H16": "1 C at 1.08 to 1.09 Å", "H2 and H8": "1 N at 1.02 Å, facing 1 O at 1.85 to 1.97 Å (N–H···O 154 to 170°)", "H4 and H10": "1 N at 1.02 Å, facing 1 O at 2.03 to 2.04 Å (N–H···O 152 to 153°)", "H11 and H15": "1 O at 0.98 Å, facing 1 N at 1.83 Å (O–H···N 163 to 177°)"}, "shortest_distances_of_other_pairs_Å": {"Cu–C": 2.82}, "lowest_mixture_of_other_formulas": [{"formula": "NH4CH2O2N", "space_group": "Ibam", "share_of_atoms": 0.478, "formation_energy_eV_per_atom": -0.731, "structure_is_from": "the Materials Project"}, {"formula": "C3H6N6", "space_group": "P2_1/c", "share_of_atoms": 0.181, "formation_energy_eV_per_atom": -0.23}, {"formula": "NH3", "space_group": "P2_13", "share_of_atoms": 0.174, "formation_energy_eV_per_atom": -0.365, "structure_is_from": "the Materials Project"}, {"formula": "C", "share_of_atoms": 0.152}, {"formula": "Cu", "share_of_atoms": 0.015}], "energy_above_that_mixture_meV_per_atom": 162}, "measured": ["Measured at 100 K: a = 7.550 Å, b = 8.188 Å, c = 10.925 Å, α = 108.82°, β = 96.30° and γ = 97.63° (Polyhedron, 2010; COD 1500029). The relaxed volume is 4.0% smaller. In the measured cell, the relaxed fractional coordinates put every atom but H within 0.13 Å of its measured place, and every H within 0.37 Å. A measured place of H is often rough, above all where it was found with X-rays, which hardly see H and put it too near the atom that it is bonded to."], "notes_on_the_results": {"notes": ["DFT reaches this structure both by itself and after a learned potential has taken the relaxation's first steps. No distortion of lower symmetry was looked for, except any that an order of spins or orbitals brings, so the crystal may be unstable against one.", "The strongest bonds, judged by their lengths, form separate CuC₄N₄H₁₆, C₆H₆O₂N₅ and H₂O groups, and the shortest contact between those is N–H at 1.83 Å. Between atoms other than H it is Cu–N at 2.66 Å.", "The magnetic order is undecided, since the lowest states are too close to rank with confidence. The spins lie 7.4 Å or more apart and hardly couple, so they would be paramagnetic at all but the lowest temperatures.", "The band gap runs from the top of the valence bands at the zone-boundary point k = (0.5, −0.5, 0) in the majority spin to the bottom of the conduction bands at the zone-boundary point k = (0, 0, 0.5) in the other. The least direct gap within one spin lies at the zone-boundary point k = (0, 0.5, −0.5). Here k is in the reciprocal axes of the conventional cell."]}, "run_times": {"relaxation_and_ground_state": ["The learned potential PET-MAD, first guess at the structure, which DFT may not use (69 atoms): 58 s on 4 vCPUs (AMD EPYC).", "r²SCAN+rVV10 single point, 15 runs: from 6 s (69 atoms, 12 k-points, spin-polarised, light settings) to 21 s (138 atoms, 9 k-points, spin-polarised, light settings) on 16 vCPUs (AMD EPYC), summing to 3.1 min.", "r²SCAN+rVV10 relaxation, 5 runs (spin-polarised): from 48 s (69 atoms, 72 k-points, 2 steps) to 89 s (138 atoms, 48 k-points, 2 steps) on 16 vCPUs (AMD EPYC), summing to 5.5 min.", "r²SCAN+rVV10 single point with band energies, 2 runs (69 atoms, 96 k-points, spin-polarised): 95 s (bands at 95 k-points) and 99 s (bands at 60 k-points) on 16 vCPUs.", "Together these used 3.2 vCPU-hours."]}}